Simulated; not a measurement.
{"material": "Al₀.₅Ga₀.₅N/AlN on GaN(0001)", "family": "junctions of wurtzite nitrides and oxides", "design": {"substrate": "GaN", "face": "0001", "first": "Al0.5Ga0.5N", "second": "AlN"}, "junction": "Al₀.₅Ga₀.₅N/AlN on GaN(0001)", "substrate": "GaN", "face": "0001", "method": "VASP. Each layer is strained to the substrate's lattice and relaxed in r²SCAN+rVV10. Its band edges are HSE06's, plus the shift that spin–orbit coupling gives the valence edge in r²SCAN. A superlattice of the two, relaxed in r²SCAN, lines them up. An alloy's conduction edge is the centre of its lowest unfolded valley.", "check_against_measurements": {"summary": "Against ten measured wurtzite junctions, all with GaN or ZnO as one side, changes in the barrier for holes were worse than predicting none. That comes from ScAlN on GaN, which missed a second-hand value (Jin et al., 2020, as quoted by Lonergan et al., 2026) by 0.79 eV. Our DFT code gives the same barrier within 0.01, and the cause is unchecked. Scandium was left out of these rules after that was seen. The other nine missed by 0.07 on average, where their measured barriers average only 0.11 and none is over 0.25, so they miss the bar too. Of four barriers for electrons, two came out at about half the measured value, and one at over twice it. Larger barriers are unchecked, and the gaps weren't scored.", "properties": {"barrier for electrons": {"bar": "missed, with only four measured junctions against the six needed, which were 0.18 eV off on barriers that average 0.33", "least_change_taken_as_resolved": "0.35 eV"}, "barrier for holes": {"bar": "missed, with an error in a change of 0.25 eV, or 0.09 without one junction with scandium, where predicting no change has 0.17 and the bar is half of that", "least_change_taken_as_resolved": "0.35 eV"}}, "failed": {"barrier for holes, counting one junction with scandium, which was then left out of the family": "an error in a change of 0.25 eV, against a bar of 0.09 and 0.17 for predicting no change"}}, "limits": "The atoms are at rest and the interfaces abrupt. Each layer is taken as coherent and uniform, whether or not it could be grown so. This method's gaps are mostly too small, by up to about 0.3 eV in cubic III–V compounds, 0.5 in cubic II–VI ones and 0.9 in ZnO, so it can close a narrow gap that is really open. On this polar face the layers' polarisation gives them fields. The barriers are the steps at the interfaces, without those. An alloy's small cell can split its top valence bands without any strain, which lifts its valence edge. The small cell also mixes the valleys, so the conduction edge can lie 0.3 eV above the cell's lowest level, and is then uncertain by about 0.1. The line-up is the mean over two cuts of the alloy's cell, of which the first is shown.", "definition": "A barrier is the step in energy that a carrier meets in passing from the first layer into the second, as the mean of the superlattice's two interfaces. For electrons it is the second layer's conduction edge less the first's, and for holes the first layer's valence edge less the second's.", "barriers_eV": {"HSE06": {"electrons": 0.793, "holes": 0.167}, "HSE06 with spin–orbit coupling": {"electrons": 0.793, "holes": 0.166}}, "alignment_as_calculated": "of type I, with both carriers in the first layer, though its smaller barrier is near enough to zero for the method's error to change the type", "fields_along_0001_in_the_superlattices_layers_MV_per_cm": [-3.8, 3.7], "first_layer": {"material": "Al0.5Ga0.5N", "cell": "one special quasirandom structure of 32 atoms", "unstrained_a_by_Vegards_law_A": 3.142, "mean_strain_in_plane_percent": 1.27, "strain_along_growth_axis_percent": -0.5, "mean_tensile_stress_in_plane_GPa": 6.0, "mean_bond_lengths_A": {"Al–N": 1.906, "Ga–N": 1.957}, "band_gap_eV": {"HSE06": 4.12, "HSE06 with spin–orbit coupling": 4.121}, "HSE06_valleys_above_conduction_edge_eV": {"Γ": [0.0], "U": [1.61, 1.62, 1.62], "K": [2.23], "M": [2.25, 2.27, 2.3]}, "r2SCAN_splitting_of_top_two_valence_bands_by_strain_and_the_cells_low_symmetry_eV": 0.084, "structure_before_relaxing": {"cell_A": [[6.364, 0.0, 0.0], [-3.182, 5.511, 0.0], [0.0, 0.0, 10.075]], "symbols": ["Al", "N", "Al", "N", "Ga", "N", "Ga", "N", "Al", "N", "Al", "N", "Ga", "N", "Ga", "N", "Al", "N", "Ga", "N", "Al", "N", "Ga", "N", "Ga", "N", "Al", "N", "Ga", "N", "Al", "N"], "positions_A": [[0.0, 1.837, 1.259], [0.0, 1.837, 3.149], [1.591, 0.919, 3.778], [1.591, 0.919, 0.63], [0.0, 1.837, 6.297], [0.0, 1.837, 8.186], [1.591, 0.919, 8.816], [1.591, 0.919, 5.667], [-1.591, 4.593, 1.259], [-1.591, 4.593, 3.149], [0.0, 3.674, 3.778], [0.0, 3.674, 0.63], [-1.591, 4.593, 6.297], [-1.591, 4.593, 8.186], [0.0, 3.674, 8.816], [0.0, 3.674, 5.667], [3.182, 1.837, 1.259], [3.182, 1.837, 3.149], [4.773, 0.919, 3.778], [4.773, 0.919, 0.63], [3.182, 1.837, 6.297], [3.182, 1.837, 8.186], [4.773, 0.919, 8.816], [4.773, 0.919, 5.667], [1.591, 4.593, 1.259], [1.591, 4.593, 3.149], [3.182, 3.674, 3.778], [3.182, 3.674, 0.63], [1.591, 4.593, 6.297], [1.591, 4.593, 8.186], [3.182, 3.674, 8.816], [3.182, 3.674, 5.667]]}, "structure_after_relaxing": {"cell_A": [[6.364, 0.0, 0.0], [-3.182, 5.511, 0.0], [0.0, 0.0, 10.101]], "symbols": ["Al", "N", "Al", "N", "Ga", "N", "Ga", "N", "Al", "N", "Al", "N", "Ga", "N", "Ga", "N", "Al", "N", "Ga", "N", "Al", "N", "Ga", "N", "Ga", "N", "Al", "N", "Ga", "N", "Al", "N"], "positions_A": [[0.003, 1.836, 1.266], [0.034, 1.854, 3.161], [1.595, 0.919, 3.743], [1.593, 0.917, 0.713], [0.009, 1.838, 6.275], [0.005, 1.837, 8.224], [1.597, 0.92, 8.846], [1.63, 0.937, 5.647], [-1.597, 4.591, 1.264], [-1.597, 4.592, 3.171], [-0.006, 3.673, 3.743], [-0.037, 3.654, 0.701], [-1.593, 4.594, 6.276], [-1.627, 4.577, 8.237], [-0.005, 3.676, 8.846], [-0.002, 3.676, 5.636], [3.18, 1.844, 1.257], [3.146, 1.862, 3.148], [4.768, 0.926, 3.761], [4.771, 0.96, 0.695], [3.174, 1.842, 6.285], [3.175, 1.879, 8.19], [4.765, 0.925, 8.831], [4.736, 0.938, 5.715], [1.6, 4.587, 1.256], [1.596, 4.553, 3.208], [3.188, 3.669, 3.759], [3.223, 3.651, 0.635], [1.595, 4.584, 6.285], [1.625, 4.571, 8.251], [3.185, 3.668, 8.833], [3.185, 3.631, 5.653]]}}, "second_layer": {"material": "AlN", "cell": "four atoms", "unstrained_a_by_Vegards_law_A": 3.102, "mean_strain_in_plane_percent": 2.58, "strain_along_growth_axis_percent": -1.56, "mean_tensile_stress_in_plane_GPa": 11.5, "mean_bond_lengths_A": {"Al–N": 1.913}, "band_gap_eV": {"HSE06": 5.08, "HSE06 with spin–orbit coupling": 5.08}, "HSE06_valleys_above_conduction_edge_eV": {"Γ": [0.0], "U": [1.04, 1.04, 1.04], "K": [1.26], "M": [1.55, 1.55, 1.55]}, "r2SCAN_splitting_of_top_two_valence_bands_eV": 0.531, "structure_before_relaxing": {"cell_A": [[3.182, 0.0, 0.0], [-1.591, 2.756, 0.0], [0.0, 0.0, 4.895]], "symbols": ["Al", "N", "Al", "N"], "positions_A": [[0.0, 1.837, 1.224], [0.0, 1.837, 3.059], [1.591, 0.919, 3.671], [1.591, 0.919, 0.612]]}, "structure_after_relaxing": {"cell_A": [[3.182, 0.0, 0.0], [-1.591, 2.756, 0.0], [0.0, 0.0, 4.892]], "symbols": ["Al", "N", "Al", "N"], "positions_A": [[0.0, 1.837, 1.189], [-0.0, 1.837, 3.092], [1.591, 0.919, 3.635], [1.591, 0.919, 0.646]]}}, "superlattice_before_relaxing": {"cell_A": [[6.364, 0.0, 0.0], [-3.182, 5.511, 0.0], [0.0, 0.0, 29.829]], "symbols": ["Al", "N", "Al", "N", "Ga", "N", "Ga", "N", "Al", "N", "Al", "N", "Ga", "N", "Ga", "N", "Al", "N", "Ga", "N", "Al", "N", "Ga", "N", "Ga", "N", "Al", "N", "Ga", "N", "Al", "N", "Al", "N", "Al", "N", "Al", "N", "Al", "N", "Al", "N", "Ga", "N", "Ga", "N", "Al", "N", "Al", "N", "Al", "N", "Al", "N", "Al", "N", "Al", "N", "Al", "N", "Al", "N", "Al", "N", "Al", "N", "Al", "N", "Al", "N", "Al", "N", "Al", "N", "Al", "N", "Al", "N", "Al", "N", "Al", "N", "Al", "N", "Al", "N", "Al", "N", "Al", "N", "Al", "N", "Al", "N", "Al", "N"], "positions_A": [[0.003, 1.836, 1.266], [0.034, 1.854, 3.161], [1.595, 0.919, 3.743], [1.593, 0.917, 0.713], [0.009, 1.838, 6.275], [0.005, 1.837, 8.224], [1.597, 0.92, 8.846], [1.63, 0.937, 5.647], [-1.597, 4.591, 1.264], [-1.597, 4.592, 3.171], [-0.006, 3.673, 3.743], [-0.037, 3.654, 0.701], [-1.593, 4.594, 6.276], [-1.627, 4.577, 8.237], [-0.005, 3.676, 8.846], [-0.002, 3.676, 5.636], [3.18, 1.844, 1.257], [3.146, 1.862, 3.148], [4.768, 0.926, 3.761], [4.771, 0.96, 0.695], [3.174, 1.842, 6.285], [3.175, 1.879, 8.19], [4.765, 0.925, 8.831], [4.736, 0.938, 5.715], [1.6, 4.587, 1.256], [1.596, 4.553, 3.208], [3.188, 3.669, 3.759], [3.223, 3.651, 0.635], [1.595, 4.584, 6.285], [1.625, 4.571, 8.251], [3.185, 3.668, 8.833], [3.185, 3.631, 5.653], [0.003, 1.836, 11.366], [0.034, 1.854, 13.262], [1.595, 0.919, 13.844], [1.593, 0.917, 10.814], [-1.597, 4.591, 11.365], [-1.597, 4.592, 13.272], [-0.006, 3.673, 13.844], [-0.037, 3.654, 10.802], [3.18, 1.844, 11.358], [3.146, 1.862, 13.249], [4.768, 0.926, 13.862], [4.771, 0.96, 10.796], [1.6, 4.587, 11.357], [1.596, 4.553, 13.309], [3.188, 3.669, 13.86], [3.223, 3.651, 10.735], [0.0, 1.837, 16.34], [0.0, 1.837, 18.243], [1.591, 0.919, 18.786], [1.591, 0.919, 15.797], [0.0, 1.837, 21.233], [0.0, 1.837, 23.136], [1.591, 0.919, 23.679], [1.591, 0.919, 20.689], [0.0, 1.837, 26.125], [0.0, 1.837, 28.028], [1.591, 0.919, 28.571], [1.591, 0.919, 25.582], [-1.591, 4.593, 16.34], [-1.591, 4.593, 18.243], [0.0, 3.674, 18.786], [0.0, 3.674, 15.797], [-1.591, 4.593, 21.233], [-1.591, 4.593, 23.136], [0.0, 3.674, 23.679], [0.0, 3.674, 20.689], [-1.591, 4.593, 26.125], [-1.591, 4.593, 28.028], [0.0, 3.674, 28.571], [0.0, 3.674, 25.582], [3.182, 1.837, 16.34], [3.182, 1.837, 18.243], [4.773, 0.919, 18.786], [4.773, 0.919, 15.797], [3.182, 1.837, 21.233], [3.182, 1.837, 23.136], [4.773, 0.919, 23.679], [4.773, 0.919, 20.689], [3.182, 1.837, 26.125], [3.182, 1.837, 28.028], [4.773, 0.919, 28.571], [4.773, 0.919, 25.582], [1.591, 4.593, 16.34], [1.591, 4.593, 18.243], [3.182, 3.674, 18.786], [3.182, 3.674, 15.797], [1.591, 4.593, 21.233], [1.591, 4.593, 23.136], [3.182, 3.674, 23.679], [3.182, 3.674, 20.689], [1.591, 4.593, 26.125], [1.591, 4.593, 28.028], [3.182, 3.674, 28.571], [3.182, 3.674, 25.582]]}, "superlattice_after_relaxing": {"cell_A": [[6.364, 0.0, 0.0], [-3.182, 5.511, 0.0], [0.0, 0.0, 29.829]], "symbols": ["Al", "N", "Al", "N", "Ga", "N", "Ga", "N", "Al", "N", "Al", "N", "Ga", "N", "Ga", "N", "Al", "N", "Ga", "N", "Al", "N", "Ga", "N", "Ga", "N", "Al", "N", "Ga", "N", "Al", "N", "Al", "N", "Al", "N", "Al", "N", "Al", "N", "Al", "N", "Ga", "N", "Ga", "N", "Al", "N", "Al", "N", "Al", "N", "Al", "N", "Al", "N", "Al", "N", "Al", "N", "Al", "N", "Al", "N", "Al", "N", "Al", "N", "Al", "N", "Al", "N", "Al", "N", "Al", "N", "Al", "N", "Al", "N", "Al", "N", "Al", "N", "Al", "N", "Al", "N", "Al", "N", "Al", "N", "Al", "N", "Al", "N"], "positions_A": [[0.004, 1.837, 1.249], [0.035, 1.856, 3.156], [1.596, 0.919, 3.734], [1.59, 0.916, 0.687], [0.01, 1.837, 6.269], [0.005, 1.837, 8.229], [1.598, 0.919, 8.839], [1.631, 0.937, 5.647], [-1.592, 4.594, 1.256], [-1.593, 4.594, 3.171], [-0.006, 3.673, 3.738], [-0.038, 3.655, 0.672], [-1.594, 4.593, 6.267], [-1.627, 4.576, 8.239], [-0.005, 3.676, 8.838], [-0.002, 3.675, 5.639], [3.178, 1.838, 1.244], [3.146, 1.858, 3.144], [4.769, 0.927, 3.751], [4.774, 0.959, 0.676], [3.176, 1.842, 6.277], [3.176, 1.88, 8.192], [4.765, 0.925, 8.828], [4.737, 0.939, 5.716], [1.592, 4.59, 1.253], [1.593, 4.554, 3.212], [3.189, 3.668, 3.744], [3.22, 3.656, 0.668], [1.597, 4.583, 6.277], [1.626, 4.571, 8.255], [3.186, 3.667, 8.832], [3.186, 3.63, 5.649], [0.004, 1.837, 11.363], [0.036, 1.858, 13.265], [1.591, 0.918, 13.843], [1.594, 0.916, 10.82], [-1.596, 4.59, 11.363], [-1.595, 4.591, 13.279], [-0.007, 3.672, 13.852], [-0.037, 3.655, 10.805], [3.179, 1.843, 11.36], [3.146, 1.863, 13.262], [4.772, 0.925, 13.857], [4.771, 0.96, 10.805], [1.598, 4.586, 11.356], [1.594, 4.551, 13.318], [3.188, 3.672, 13.861], [3.222, 3.65, 10.743], [0.006, 1.84, 16.327], [0.004, 1.839, 18.226], [1.59, 0.918, 18.784], [1.592, 0.919, 15.751], [-0.001, 1.837, 21.235], [-0.001, 1.837, 23.135], [1.591, 0.919, 23.69], [1.591, 0.918, 20.682], [0.001, 1.837, 26.147], [0.002, 1.836, 28.047], [1.59, 0.917, 28.608], [1.591, 0.919, 25.589], [-1.59, 4.594, 16.318], [-1.591, 4.594, 18.221], [-0.0, 3.675, 18.781], [-0.003, 3.673, 15.757], [-1.591, 4.593, 21.237], [-1.591, 4.592, 23.137], [0.0, 3.674, 23.692], [-0.001, 3.675, 20.68], [-1.591, 4.594, 26.145], [-1.591, 4.596, 28.043], [-0.005, 3.673, 28.603], [0.0, 3.674, 25.592], [3.175, 1.839, 16.33], [3.178, 1.838, 18.228], [4.773, 0.918, 18.775], [4.772, 0.921, 15.816], [3.182, 1.837, 21.235], [3.182, 1.837, 23.136], [4.773, 0.919, 23.693], [4.773, 0.918, 20.677], [3.181, 1.836, 26.148], [3.18, 1.835, 28.047], [4.773, 0.922, 28.605], [4.773, 0.918, 25.593], [1.59, 4.586, 16.323], [1.59, 4.589, 18.224], [3.182, 3.675, 18.781], [3.185, 3.672, 15.762], [1.591, 4.593, 21.235], [1.591, 4.593, 23.136], [3.181, 3.674, 23.694], [3.182, 3.675, 20.68], [1.59, 4.593, 26.152], [1.59, 4.593, 28.054], [3.186, 3.674, 28.602], [3.181, 3.674, 25.594]]}, "run_times": ["r²SCAN+rVV10 relaxation of a strained layer in VASP, 2 runs (4 to 32 atoms): 103 to 1,066 s each on 16 vCPUs (AMD EPYC, Intel Xeon).", "r²SCAN and HSE06 levels of a strained layer in VASP, 2 runs (4 to 32 atoms): 64 to 1,725 s each on 16 vCPUs (Intel Xeon).", "r²SCAN levels of a strained layer, without and with spin–orbit coupling, in VASP, 2 runs (4 to 32 atoms): 24 to 636 s each on 16 vCPUs (Intel Xeon).", "r²SCAN relaxation of the superlattice in VASP, 2 runs (96 atoms): 852 to 1,063 s each on 60 vCPUs (AMD EPYC)."]}